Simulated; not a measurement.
{"step": "Si3H8* + Cl* → SiH3SiH2SiH2* + HCl*", "face": "IrSi(011)", "about": "Part of a network of reactions for the thermal atomic layer deposition of IrSi on itself. The slab was cut from the crystal at rev-vdW-DF2's lattice (a = 5.556, b = 3.295, c = 6.265 Å), and is 7.4 Å thick, with its lowest 50% of atoms held and Si outermost. In rev-vdW-DF2 it had the lowest surface energy, by only 1 to 3%, of 38 endings of 9 low-index faces that aren't polar, each in its smallest cell, at chemical potentials midway between those of the film's equilibria with its two neighbouring solids. In rev-vdW-DF2's tests of this slab with Cl, CO and an adatom, a finer k-mesh than the energies' moved an energy of adsorption by up to 0.03 eV (1.6%), and more held layers by 0.07 eV (4.1%), where the percentages are of those energies' mean size.", "method": "Plane-wave PAW DFT in our DFT code. rev-vdW-DF2 made the structures and vibrations, from starts that learned potentials proposed, and r²SCAN+rVV10, optB88-vdW and RPBE are single points on those structures. optB88-vdW is close kin to rev-vdW-DF2, so their agreement shows little, and RPBE has no dispersion, so it binds large fragments too weakly. A star marks what is adsorbed. Each fragment is alone in its cell on a clean face, where a film that grows is crowded and rough. Energies are electronic, with no zero-point energy unless they say so. The slab is Ir48Si48, with its lowest 48 atoms held, in a cell of 1.57 nm² by 25 Å, with a dipole correction. Its k-mesh is 2×2 shifted for structures and 2×2 shifted for energies, which are extrapolated from a Gaussian smearing of 0.2 eV. Each energy had a search for lower electronic states. rev-vdW-DF2's also tested for a magnet, and the other methods have spin only where it found one. Wavenumbers are with the slab held still, so by the reduced mass the stretch of a bond to one of its atoms is too low, by up to about half where that atom is much the lighter. Reactants and products are each at their lowest found, and apart, from runs that aren't among those timed here. For a metal complex that any cycle doses, a whole silane, H2, O2, O3 and N2O, that is only among the forms in which it lands from the gas. Atoms count as bonded within 1.22 times the sum of their covalent radii plus 0.1 Å, and hollows of different stacking aren't told apart.", "search": "The learned potential PET-MAD began 18 scans and 40 guesses with the bonds half made, and refined the lowest, which it also tried at 24 other places. Another learned potential climbed from 32 copies of the lowest tops. DFT tried 2 of the lowest paths, and a lower one may exist. Moves between sites and conformers are taken to be faster than the step. One calculator jumped between all these structures, which is the likely cause of any warning on its trajectory's energy.", "known_errors": ["Against 15 barriers of small molecules on Ru, Rh, Ir and NiAl, derived from measurements (three are those of functionals that match molecular beams, one of them RPBE), the mean absolute error was 0.41 eV (46% of the mean size) in rev-vdW-DF2, 0.50 (55%) in r²SCAN+rVV10, 0.35 (39%) in optB88-vdW and 0.16 (18%) in RPBE. On average rev-vdW-DF2 put the 7 from the gas 0.56 eV (77%) too low, the 5 splittings on the surface 0.29 eV (31%) too low and the 3 recombinations 0.28 eV (22%) too high. In rev-vdW-DF2, 29 differences between them of over 0.2 eV (0.87 on average) were 58% off, and 86% had the right sign. So rev-vdW-DF2 missed our pass mark (0.2 eV and 25%, with differences under 50% off and 85% right in sign). RPBE met it. Trends between faces are barely tested. No measured case had a halogen, a precursor or a large ligand, or was on Mo or a silicide.", "A random 162 steps were searched again on PET-MAD alone, about three times as hard and from another seed. In rev-vdW-DF2 its top was over 0.1 eV lower (about 14% of a typical barrier) in 24, and that much higher in 11. Only 10 of the lower ones were converged saddles that lead to the products, and those were at most 0.5 eV lower.", "As a test of the program alone, VASP made r²SCAN+rVV10 single points on the same structures for 1099 steps of smaller fragments without spin. Its barriers differed from our DFT code's by a mean 0.004 eV (0.6% of their mean size), and by at most 0.03."], "outcome": "On the lowest proposed path DFT couldn't converge this step's saddle, so the barrier is only an estimate, which may be too high or too low. The top is no stationary point: DFT relaxed it with its reacting coordinates held where PET-MAD's path was highest, and with springs on any other bond within the adsorbate that was about to part. Its distances from the slab were held too, as a first relaxation slid away from that point or was otherwise unsound. ", "reaction_energy_eV": {"rev-vdW-DF2": -0.73, "r²SCAN+rVV10": -0.86, "optB88-vdW": -0.52, "RPBE": -0.5, "range": "0.36 eV, 55% of their mean size (0.34 eV without RPBE)", "signs": "agree"}, "in_rev-vdW-DF2": {"apart": {"Si3H8*": "H to 1 Ir", "Cl*": "Cl to 1 Si", "HCl*": "no bond to the slab", "SiH3SiH2SiH2*": "Si to 2 Ir; Si to 1 Ir and 1 Si; H to 1 Si"}, "at_the_top": {"bonds_to_the_slab_Å": {"Si8–Ir(s)": [2.31], "Si8–Si(s)": [2.58], "H11–Si(s)": [1.74], "Cl12–Si(s)": [2.47]}, "own_bonds_Å": {"Si1–H2": 1.5, "Si1–H3": 1.49, "Si1–H4": 1.5, "Si1–Si5": 2.35, "Si5–H6": 1.5, "Si5–H7": 1.55, "Si5–Si8": 2.32, "Si8–H10": 1.5, "Si8–H11": 1.67, "H9–Cl12": 1.45}, "bader_charge_e": 0.02, "bader_charges_e": {"Si1": 2.06, "Si5": 1.1, "Si8": 1.56, "Cl12": -0.45}, "work_function_eV": {"clean": 4.95, "with_it": 4.59}, "d_band_centre_of_the_bonded_atoms_when_clean_eV": -2.08, "largest_move_of_a_slab_atom_Å": 0.22, "wavenumbers_cm-1": "473i 42 50 62 79 87 99 141 198 213 230 317 368 394 451 474 494 507 580 619 637 686 717 826 885 902 903 1115 1155 1389 1775 2105 2125 2129 2145 2153"}}, "notes": ["Si3H8* is taken as it lands from the gas, with no full bond from its Si to the slab. A form with one may be much lower, and may be the one in which it lands on another face.", "Past the top further bonds part, to give SiH3SiH2SiH* + HCl* + H*, so the path doesn't end at the equation's products, and any backward rate follows only from detailed balance."], "run_times": ["a search for a fragment's poses with the learned potential PET-MAD (107 atoms): 722 s on 16 vCPUs (AMD EPYC).", "a search for a step's saddles with the learned potential PET-MAD (108 atoms): 2,737 s on 16 vCPUs (AMD EPYC).", "rev-vdW-DF2 search for a saddle and its ends in our DFT code, with the learned potential PET-MAD choosing the steps, 3 runs (108 atoms): 3,266 to 9,991 s each on 16 vCPUs (Intel Xeon).", "rev-vdW-DF2 relaxation of a slab in our DFT code (96 atoms): 55 s on 16 vCPUs (AMD EPYC).", "rev-vdW-DF2 single point on a slab in our DFT code, with a search for lower electronic states, 3 runs (96 to 108 atoms): 29 to 422 s each on 16 vCPUs (AMD EPYC, Intel Xeon).", "r²SCAN+rVV10 single point on a slab in our DFT code, with a search for lower electronic states, 2 runs (96 to 108 atoms): 116 to 233 s each on 16 vCPUs (AMD EPYC, Intel Xeon).", "optB88-vdW single point on a slab in our DFT code, with a search for lower electronic states, 2 runs (96 to 108 atoms): 31 to 34 s each on 16 vCPUs (AMD EPYC).", "RPBE single point on a slab in our DFT code, with a search for lower electronic states, 2 runs (96 to 108 atoms): 21 to 28 s each on 16 vCPUs (AMD EPYC, Intel Xeon).", "searches for saddles and their ends with a learned potential, and not DFT (108 atoms): 18 s on one shared H100.", "rev-vdW-DF2 relaxation of a held top in our DFT code, with the learned potential PET-MAD choosing the steps (108 atoms): 478 s on 16 vCPUs (Intel Xeon).", "rev-vdW-DF2 force constants of an adsorbate by finite differences in our DFT code, 2 runs (108 atoms): 1,064 to 2,301 s each on 16 vCPUs (Intel Xeon)."]}